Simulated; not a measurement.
{"material": "amorphous SiO₂/largely crystalline HfO₂ with an oxide layer of 50% La and 50% Mo", "family": "dipole layers between amorphous silica and largely crystalline hafnia", "design": {"dopant": "La", "codopant": "Mo", "share": 50}, "added_cations_1e14_per_cm2": {"La": 3.63, "Mo": 3.63}, "method": "Learned potentials made this structure. NEP89 quenched the two films, and PET-MAD relaxed them, and then, with every mass set to 25 u, melted the middle of the stack at 5000 K, held it at 3200 K for 4.5 ps, cooled it to 1400 K in 9 ps and then to 100 K, and relaxed it. r²SCAN at 500 eV (PAW, Γ point, dipole correction) then relaxed it for up to 12 steps, towards 0.12 eV/Å. Atoms tagged 0 stayed where the potentials put them, and those tagged 2 moved as one body. The undoped stacks' and crystalline oxides' values were calculated beforehand in the DFT code, with the same PAW files. A threshold shift is the vacuum step of a blank, which is the same stack with a layer of HfO₂, less this stack's.", "check_against_measurements": "This method missed its check: for six elements, differences between mean shifts were 0.32 V off, where 0.25 was allowed and predicting no change gives 0.44. That supports a large change's direction, and not its size. The other quantities are unchecked. No measured shift was compared for Mo.", "limits": "There is no silicon channel, gate metal or fixed charge, and the layer was put at the interface by hand. The potentials have no explicit long-range electrostatics. PET-MAD's energies favour large dipoles more than r²SCAN's do, so it probably exaggerates differences between layers. The slab's free faces can set its gap. The melt's height is fixed by an assumed volume for each oxide, which the added thickness mostly repeats.", "note": "This is one small glass. Its step scatters from glass to glass by 0.6 to 1.2 V, depending on the layer, so only the mean of many is a prediction. A state's shares are as the DFT code divides it among the atoms, and another division would give other shares.", "zero_of_the_shifts": "The blank only adds HfO₂ to HfO₂, which should shift nothing, yet its vacuum step lies 0.26 ± 0.05 V from that of the stack with no layer, for an unknown cause. So the zero of these shifts is unsure by about that much, and those from the blank were mostly more negative than the measured ones.", "threshold_shift_of_all_cells_V": {"mean": -0.446, "standard_error": 0.066, "cells": 127, "mean_from_the_stack_with_no_layer": -0.179}, "r2SCAN": {"vacuum_step_hafnia_less_silica_eV": -1.07, "slab_gap_eV": 2.511, "highest_filled_state_shares": {"O": 0.95, "Si": 0.0, "Hf": 0.05, "Mo": 0.0, "La": 0.0}, "lowest_empty_state_shares": {"O": 0.4, "Si": 0.0, "Hf": 0.02, "Mo": 0.57, "La": 0.01}, "threshold_shift_V": -0.325, "largest_force_left_eV_per_angstrom": 0.059, "dopants": {"La": {"effective_coordination_number": 6.38, "oxygen_bond_angstrom": 2.46, "share_of_its_oxygens_on_Si": 0.36, "share_of_its_oxygens_on_Hf": 0.44}, "Mo": {"effective_coordination_number": 3.91, "oxygen_bond_angstrom": 1.797, "share_of_its_oxygens_on_Si": 0.12, "share_of_its_oxygens_on_Hf": 0.44}}, "Si_O_Si_bridges": 44, "oxygens_on_one_Si": 8, "O_O_bonds": 0}, "structure_from_the_learned_potentials": {"cell_angstrom": [10.5, 10.5, 30.0], "elements": "O O Si O Si O O O O O Si Si O O O O O O O Si O O Si O O O O O Si O O O O Si O Si O Si O O Si O O O Si O O O Si O Si Si Si Si Si O O O O O O O O O Si Si Si Si O Si O Si O O O Hf O O O O O O O Hf Hf O O O O O Hf Hf O O O O O O Hf Hf O O Hf O Hf O O Hf Hf O Hf Hf O O Hf O Hf O O Hf O O O O O O Hf O Hf O O Hf O O O Hf O Hf Hf O O Hf Hf O O O Mo O O Mo O La O O O O O O O O O O La La La O Mo O Mo O", "tags": "11101100100001111100010011001010101110101001101101000000001100000111111121221212111222211121221111211111122112211222122221212222112211121122211211111111111111111111111111", "positions_angstrom": [[0.514, 1.065, 17.257], [10.197, 4.664, 9.409], [1.238, 0.66, 9.155], [2.556, 7.418, 8.62], [9.677, 0.473, 13.152], [8.735, 1.869, 13.258], [2.048, 0.667, 7.793], [3.734, 3.728, 5.859], [1.271, 9.629, 9.726], [0.396, 8.59, 7.575], [4.088, 7.032, 8.27], [5.14, 9.681, 6.741], [4.251, 5.845, 7.182], [8.052, 0.612, 17.196], [6.785, 1.104, 11.642], [7.348, 3.782, 12.211], [0.187, 7.266, 9.813], [0.847, 5.53, 11.64], [7.866, 5.01, 7.47], [4.957, 4.532, 6.544], [5.914, 10.472, 7.942], [8.267, 0.016, 9.1], [1.022, 4.642, 8.433], [4.654, 8.32, 7.48], [8.856, 2.209, 10.641], [6.682, 9.185, 10.345], [7.579, 8.41, 7.771], [7.849, 2.363, 8.21], [7.092, 4.852, 15.911], [9.134, 9.117, 5.699], [6.662, 3.272, 15.76], [1.551, 3.405, 7.521], [7.027, 4.406, 9.791], [1.189, 8.236, 8.924], [4.175, 7.943, 12.036], [10.214, 5.884, 10.528], [6.516, 9.352, 12.966], [7.139, 3.821, 8.29], [3.599, 5.405, 11.634], [9.204, 5.132, 5.327], [2.205, 4.703, 11.229], [6.347, 9.361, 5.665], [3.873, 10.435, 6.068], [2.21, 4.739, 9.566], [7.212, 10.01, 11.684], [7.524, 7.031, 5.584], [6.169, 6.105, 11.758], [0.601, 0.981, 12.571], [2.306, 0.413, 6.209], [1.908, 1.534, 10.294], [7.704, 5.474, 5.922], [7.001, 9.549, 8.765], [0.225, 5.644, 5.715], [2.143, 3.384, 5.979], [7.676, 8.526, 6.146], [5.615, 3.677, 7.761], [6.231, 4.824, 5.515], [2.024, 1.841, 5.476], [4.828, 6.738, 9.661], [10.345, 1.356, 8.722], [0.423, 7.21, 5.259], [0.58, 5.734, 7.309], [1.295, 9.807, 5.544], [1.266, 4.502, 5.15], [0.193, 8.676, 5.984], [4.647, 6.62, 11.3], [7.308, 5.087, 11.216], [8.826, 1.507, 9.172], [8.726, 5.925, 11.205], [7.871, 2.294, 11.922], [5.31, 0.876, 15.229], [1.986, 1.659, 11.91], [9.203, 6.755, 23.015], [2.075, 3.292, 12.024], [7.453, 9.508, 24.788], [5.706, 8.219, 24.409], [5.712, 0.066, 19.267], [2.207, 4.235, 22.825], [3.872, 0.103, 21.129], [3.957, 1.825, 24.847], [0.871, 9.047, 16.89], [9.247, 2.467, 19.049], [9.34, 5.318, 19.309], [9.209, 2.977, 24.413], [0.454, 0.391, 23.314], [5.711, 4.227, 22.828], [0.459, 1.825, 24.842], [2.171, 10.428, 19.093], [7.537, 0.146, 21.12], [7.232, 2.827, 20.443], [9.204, 8.22, 24.407], [9.2, 9.1, 20.738], [3.95, 9.51, 24.783], [7.454, 7.068, 24.835], [2.176, 5.213, 19.216], [0.423, 8.017, 20.976], [3.877, 5.364, 21.186], [8.188, 8.139, 16.532], [7.455, 5.636, 23.309], [7.503, 1.21, 19.218], [7.381, 8.127, 20.499], [0.383, 2.837, 20.979], [5.741, 9.259, 20.76], [9.275, 10.431, 19.209], [2.202, 9.138, 20.681], [3.952, 7.07, 24.835], [3.955, 4.265, 24.78], [2.194, 3.904, 20.729], [9.4, 9.441, 17.332], [0.45, 9.511, 24.779], [3.953, 5.638, 23.309], [3.801, 6.474, 19.402], [7.46, 5.269, 21.207], [7.459, 1.823, 24.85], [3.955, 0.391, 23.321], [0.456, 4.266, 24.776], [0.458, 1.4, 19.535], [5.709, 9.478, 22.83], [2.206, 6.758, 23.011], [5.709, 2.974, 24.415], [2.208, 1.506, 23.026], [4.107, 8.05, 20.736], [5.704, 6.752, 23.018], [5.506, 5.332, 19.181], [2.202, 9.481, 22.825], [9.207, 4.23, 22.825], [2.208, 2.977, 24.411], [5.708, 1.502, 23.033], [3.913, 1.274, 19.381], [8.436, 4.703, 16.897], [9.206, 1.506, 23.029], [7.456, 0.389, 23.322], [0.54, 5.349, 21.186], [0.488, 0.088, 21.141], [2.12, 0.264, 15.096], [2.204, 8.222, 24.404], [3.515, 9.002, 16.468], [5.728, 4.158, 20.751], [0.454, 5.64, 23.303], [7.459, 4.264, 24.783], [9.199, 9.481, 22.828], [9.11, 3.936, 20.667], [0.514, 6.525, 19.463], [0.455, 7.07, 24.831], [5.415, 7.855, 15.006], [9.577, 10.456, 14.684], [9.898, 5.569, 15.795], [7.931, 5.481, 14.66], [3.899, 3.272, 15.848], [5.072, 2.184, 16.36], [2.172, 7.741, 19.176], [7.498, 6.562, 18.616], [8.849, 9.978, 12.094], [3.555, 1.028, 17.287], [5.634, 2.27, 18.179], [3.53, 6.333, 17.052], [3.24, 0.885, 12.496], [6.128, 5.916, 16.58], [10.088, 6.875, 14.641], [2.169, 2.444, 19.258], [5.32, 7.883, 18.294], [9.527, 8.012, 18.851], [7.805, 7.857, 14.279], [9.06, 2.133, 15.872], [4.2, 9.669, 13.531], [4.158, 2.835, 20.667], [4.626, 7.606, 16.627], [0.266, 6.109, 17.215], [1.98, 10.495, 16.764], [0.072, 4.054, 15.247]]}, "structure_after_r2SCAN": {"cell_angstrom": [10.5, 10.5, 30.0], "elements": "O O Si O Si O O O O O Si Si O O O O O O O Si O O Si O O O O O Si O O O O Si O Si O Si O O Si O O O Si O O O Si O Si Si Si Si Si O O O O O O O O O Si Si Si Si O Si O Si O O O Hf O O O O O O O Hf Hf O O O O O Hf Hf O O O O O O Hf Hf O O Hf O Hf O O Hf Hf O Hf Hf O O Hf O Hf O O Hf O O O O O O Hf O Hf O O Hf O O O Hf O Hf Hf O O Hf Hf O O O Mo O O Mo O La O O O O O O O O O O La La La O Mo O Mo O", "tags": "11101100100001111100010011001010101110101001101101000000001100000111111121221212111222211121221111211111122112211222122221212222112211121122211211111111111111111111111111", "positions_angstrom": [[0.636, 0.905, 16.863], [10.199, 4.664, 9.411], [1.184, 0.651, 9.112], [2.556, 7.418, 8.62], [9.678, 0.335, 13.094], [8.744, 1.728, 13.236], [2.048, 0.667, 7.793], [3.734, 3.728, 5.859], [1.265, 9.636, 9.72], [0.396, 8.59, 7.575], [4.088, 7.032, 8.27], [5.14, 9.681, 6.741], [4.251, 5.845, 7.182], [8.051, 0.438, 16.769], [6.822, 1.127, 11.518], [7.43, 3.731, 12.18], [0.201, 7.265, 9.824], [0.882, 5.508, 11.635], [7.866, 5.01, 7.47], [4.957, 4.532, 6.544], [5.914, 10.472, 7.942], [8.239, 0.016, 9.163], [1.022, 4.642, 8.433], [4.654, 8.32, 7.48], [8.958, 2.185, 10.62], [6.631, 9.144, 10.305], [7.579, 8.41, 7.771], [7.849, 2.363, 8.21], [7.157, 4.711, 15.443], [9.134, 9.117, 5.699], [6.711, 3.141, 15.317], [1.551, 3.405, 7.521], [7.052, 4.397, 9.789], [1.189, 8.236, 8.924], [4.12, 7.842, 11.894], [10.245, 5.876, 10.534], [6.436, 9.396, 12.857], [7.139, 3.821, 8.29], [3.654, 5.274, 11.604], [9.204, 5.132, 5.327], [2.217, 4.64, 11.226], [6.347, 9.361, 5.665], [3.873, 10.435, 6.068], [2.208, 4.722, 9.564], [7.165, 10.03, 11.596], [7.524, 7.031, 5.584], [6.2, 6.065, 11.746], [0.576, 0.888, 12.505], [2.306, 0.413, 6.209], [1.741, 1.613, 10.232], [7.704, 5.474, 5.922], [7.001, 9.549, 8.765], [0.225, 5.644, 5.715], [2.143, 3.384, 5.979], [7.676, 8.526, 6.146], [5.615, 3.677, 7.761], [6.231, 4.824, 5.515], [2.024, 1.841, 5.476], [4.86, 6.646, 9.616], [10.296, 1.28, 8.573], [0.423, 7.21, 5.259], [0.58, 5.734, 7.309], [1.295, 9.807, 5.544], [1.266, 4.502, 5.15], [0.193, 8.676, 5.984], [4.659, 6.514, 11.243], [7.354, 5.047, 11.215], [8.831, 1.498, 9.149], [8.749, 5.93, 11.217], [7.95, 2.246, 11.89], [5.333, 0.743, 14.844], [1.94, 1.614, 11.841], [9.268, 6.414, 22.516], [2.051, 3.241, 12.032], [7.519, 9.167, 24.29], [5.772, 7.878, 23.91], [5.772, -0.201, 18.784], [2.273, 3.895, 22.326], [3.946, -0.212, 20.646], [4.023, 1.484, 24.348], [0.925, 8.859, 16.484], [9.326, 2.25, 18.467], [9.416, 5.058, 18.793], [9.275, 2.636, 23.914], [0.52, 0.051, 22.815], [5.777, 3.886, 22.329], [0.524, 1.485, 24.343], [2.243, 10.159, 18.634], [7.599, -0.156, 20.63], [7.336, 2.552, 19.956], [9.27, 7.879, 23.908], [9.278, 8.824, 20.21], [4.016, 9.169, 24.284], [7.52, 6.727, 24.336], [2.234, 4.94, 18.708], [0.484, 7.713, 20.472], [3.936, 5.058, 20.683], [8.229, 7.916, 16.045], [7.52, 5.296, 22.81], [7.54, 0.918, 18.767], [7.443, 7.854, 20.015], [0.416, 2.539, 20.492], [5.788, 8.954, 20.26], [9.342, 10.199, 18.706], [2.267, 8.832, 20.194], [4.018, 6.729, 24.336], [4.021, 3.924, 24.282], [2.247, 3.637, 20.23], [9.431, 9.277, 16.742], [0.516, 9.17, 24.28], [4.019, 5.298, 22.81], [3.866, 6.184, 18.906], [7.533, 4.978, 20.703], [7.525, 1.482, 24.351], [4.021, 0.051, 22.822], [0.522, 3.925, 24.277], [0.522, 1.115, 19.072], [5.774, 9.137, 22.331], [2.271, 6.417, 22.512], [5.775, 2.633, 23.916], [2.274, 1.165, 22.528], [4.167, 7.74, 20.266], [5.77, 6.411, 22.52], [5.58, 5.074, 18.7], [2.268, 9.141, 22.326], [9.273, 3.89, 22.326], [2.274, 2.636, 23.912], [5.774, 1.162, 22.534], [3.983, 1.003, 18.929], [8.514, 4.55, 16.406], [9.271, 1.165, 22.53], [7.522, 0.048, 22.823], [0.592, 5.043, 20.671], [0.545, -0.23, 20.652], [2.12, 0.105, 14.708], [2.27, 7.881, 23.905], [3.575, 8.797, 15.987], [5.804, 3.864, 20.245], [0.52, 5.3, 22.804], [7.525, 3.923, 24.284], [9.265, 9.14, 22.329], [9.191, 3.688, 20.163], [0.57, 6.278, 18.925], [0.521, 6.729, 24.332], [5.442, 7.599, 14.564], [9.631, 10.197, 14.579], [9.941, 5.5, 15.248], [7.992, 5.395, 14.222], [3.917, 3.102, 15.506], [5.167, 2.072, 15.944], [2.252, 7.472, 18.683], [7.583, 6.339, 18.147], [8.798, 9.882, 12.028], [3.618, 0.818, 16.854], [5.692, 2.072, 17.768], [3.58, 6.099, 16.576], [3.217, 0.799, 12.28], [6.175, 5.728, 16.149], [10.153, 6.817, 14.113], [2.235, 2.165, 18.817], [5.357, 7.667, 17.852], [9.587, 7.786, 18.345], [7.803, 7.734, 13.781], [9.254, 2.157, 15.877], [4.098, 9.553, 13.376], [4.239, 2.547, 20.201], [4.688, 7.369, 16.178], [0.323, 5.97, 16.69], [2.069, 10.273, 16.371], [0.115, 3.991, 14.708]]}, "run_times": ["melt and quench of 2 cells with the learned potential PET-MAD, 64 runs (170 atoms): 2,538 to 6,444 s each on 4 vCPUs (AMD EPYC, Intel Xeon).", "r²SCAN relaxation, 128 runs (170 atoms): 143 to 1,009 s each on 16 vCPUs (AMD EPYC, Intel Xeon).", "HSE06 single point, 4 runs (170 atoms): 505 to 1,265 s each on 16 vCPUs (AMD EPYC, Intel Xeon)."]}